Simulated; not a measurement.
{"formula": "Co4Ni3", "space_group": "P6_3/m", "property": "magnetocrystalline anisotropy and orbital moments", "method": {"name": "r²SCAN with spin–orbit coupling, in the projected form, by second variation, summed by tetrahedra, without the spins' canting", "program": "dft", "known_error": "On 20 ferromagnetic metals in our tests, given their measured structures and orders, it had the measured easy direction for 16 and the anisotropy constant within a factor of two for 10, but another order can reverse its sign. r²SCAN has no unique form for spins that can tilt. On 60 random magnets with small cells, in the DFT code but with smearing, older PAW data and coarser k-meshes, the spin–orbit part in its multicollinear form, which we trust less, differed from the projected form's by a median of 21%, and had the other sign for 6."}, "notes": ["The anisotropy is for 0 K, and includes the dipolar energy. We haven't tested the orbital moments against measurements.", "An element's sites are numbered as they come in the structure.", "The remaining notes are on the crystal's structure and ground state.", "r²SCAN puts the magnetic metals Cr, Fe and Co too low in energy beside many of their compounds, so one that has been made can seem unstable, most of all where that element is among its competing phases.", "r²SCAN can give a metal moments that are too large, or that the real one lacks, and can choose the wrong order."], "caution": "Some of these results are doubtful; see the notes after them.", "structure": {"cell": {"a": 6.553, "c": 3.988}, "sites": [["Co", "2c", "1/3", "2/3", 0.25], ["Co", "6h", 0.4772, 0.0951, 0.25], ["Ni", "6h", 0.0484, 0.8116, 0.25]], "relaxed_in": "r²SCAN", "starting_structure": "a calculated one from the Alexandria database"}, "values": {"anisotropy_constant_MJ_per_m3": -0.044, "anisotropy_energy_meV_per_magnetic_atom": -0.0029, "easy_plane_at_right_angles_to": "c", "direction_is_clear_of_the_k_point_error": false, "spin_magnetisation_T": 1.49, "orbital_moments_μB": {"spins along c": {"Co1": 0.073, "Co2": 0.078, "Ni": 0.046}, "spins along a": {"Co1": 0.075, "Co2": 0.079, "Ni": 0.045}}}, "ground_state": {"method": "r²SCAN", "program": "dft", "energy_above_hull_meV_per_atom": 30, "magnetic_order": "ferromagnetic"}, "notes_on_the_results": {"notes": ["Spin–orbit coupling is added to the collinear state by second variation. In r²SCAN the spin moments within atomic spheres are Co1 1.90, Co2 1.97, Ni 0.81 μB. The magnetic atoms are taken to be those of Co1, Co2 and Ni.", "The spins come out lying in the plane at right angles to c. Along c they cost 0.0029 meV per magnetic atom more, so K = −0.044 MJ/m³, to within about 0.030 from the k-points and how they are summed. K is too near its error, so which direction is easier isn't settled.", "In meV per magnetic atom, the energy along a less that along c is made of −0.0103 from spin–orbit coupling in second variation with smearing, +0.0037 from removing the smearing and +0.0037 from the dipolar fields between the atoms (without a sample's shape). Half the change in each element's spin–orbit energy is Co −0.0526, Ni +0.0420. That splits what two elements cause together equally between them, and would add up to the first part if second order were exact.", "Orbital moments are means over a site's atoms, projected on orthogonalised (Löwdin) atomic orbitals, in second variation, and positive where parallel to the atom's spin.", "The anisotropy field 2|K|/M would be 0.074 T, but no field, magnetic hardness or energy product is given as a value, since K's sign isn't settled.", "The elements' parts nearly cancel, so second variation may be far off a self-consistent result.", "The dipolar part is summed over the spin density of the run without spin–orbit coupling. It leaves out each atom's field on itself, taking an atom to be all the points that lie nearest to it.", "In its projected form, r²SCAN sees the spin density only along the direction that is being tested, so a tilt of the spins away from that direction has no exchange field. Symmetry lets the spins cant when they lie along some of these directions. The projected form leaves out the energy of that canting, which can exceed the whole anisotropy, and reverse its sign.", "The finest k-mesh has 2,880 points. The directions' energies are summed on it by tetrahedra, which have no smearing but converge more slowly with the k-mesh. The density, the spin and orbital moments and the elements' shares have a Gaussian smearing of 0.1 eV. The PAW data and the cutoff, of 561 eV, are the defaults of the DFT code."]}, "run_times": {"this_property": ["r²SCAN single point (14 atoms, 360 k-points, spin-polarised): 24 s on 8 vCPUs (Intel Xeon).", "NumPy and SciPy, dipolar sum over the spin density: 6 s on 8 vCPUs (Intel Xeon).", "r²SCAN single point with force-theorem magnetic anisotropy, continued from the converged state (14 atoms, 360 k-points, 2,880-point k-mesh for the non-self-consistent bands, spin-polarised): 4.2 min on 8 vCPUs (Intel Xeon).", "Together these used 37 vCPU-minutes."]}}